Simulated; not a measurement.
{"formula": "Hf4C2BiTe", "space_group": "P-6m2", "property": "electric field gradients and quadrupole couplings", "method": {"name": "r²SCAN", "program": "dft", "known_error": "In our tests on 74 crystals, 83 quadrupole couplings of various elements lay typically 10% from the measured ones, and within 25% four times in five, though small ones can be far off."}, "notes": ["The gradients are for atoms at rest. Vzz is the tensor's principal value of largest size. A coupling is the size of eQVzz/h, for the isotope's tabulated quadrupole moment Q (Stone, IAEA, INDC(NDS)-0833, 2021, and for Bi arXiv:2503.19488). A site's number counts its element's sites in the structure's order. The gradients are calculated with harder PAW data than usual, which can change the gradients at elements other than Bi by about a tenth.", "Spin–orbit coupling is left out, which can move the gradients at and beside Hf, Bi and Te. In our tests it moved some heavy elements' by next to nothing, and Bi's in Bi₂Se₃ by over half."], "caution": "Some of these results are doubtful; see the notes after them.", "structure": {"cell": {"a": 3.484, "c": 13.578}, "sites": [["Hf", "2g", 0, 0, 0.3428], ["Hf", "2h", "1/3", "2/3", 0.1722], ["C", "2i", "2/3", "1/3", 0.2565], ["Bi", "1a", 0, 0, 0], ["Te", "1d", "1/3", "2/3", 0.5]], "relaxed_in": "r²SCAN", "starting_structure": "a calculated one from the Open Quantum Materials Database"}, "values": {"sites": {"Hf1": {"Vzz_1e21_V_per_m2": 7.58, "asymmetry": 0.0, "isotope": "177Hf", "quadrupole_coupling_size_MHz": 617, "highest_NQR_line_MHz": 132}, "Hf2": {"Vzz_1e21_V_per_m2": 7.41, "asymmetry": 0.0, "isotope": "177Hf", "quadrupole_coupling_size_MHz": 604, "highest_NQR_line_MHz": 129}, "C": {"Vzz_1e21_V_per_m2": 0.11, "asymmetry": 0.0}, "Bi": {"Vzz_1e21_V_per_m2": -40.7, "asymmetry": 0.0, "Vzz_axis": "along c", "isotope": "209Bi", "quadrupole_coupling_size_MHz": 415, "highest_NQR_line_MHz": 69.2}, "Te": {"Vzz_1e21_V_per_m2": 14.8, "asymmetry": 0.0}}}, "ground_state": {"method": "r²SCAN", "program": "dft", "energy_above_hull_meV_per_atom": 33, "magnetic_order": "none"}, "notes_on_the_results": {"notes": ["By Löwdin's projections, Bi's p orbital along the axis of Vzz holds 1.31 electrons, and the two across it 1.11 each on average. These counts move charge from anions to cations, so they compare only between sites with like neighbours, and to about 0.03 electron. In our tests an imbalance of under 0.2 electron followed the gradient poorly.", "At Hf1, Hf2, C and Te, a coarser mesh of k-points may change the gradient by up to a quarter, or by 0.04 × 10²¹ V/m² where it is small."]}, "run_times": {"this_property": ["r²SCAN single point with electric field gradients (8 atoms, 3,174 k-points, 800 eV cutoff): 33 s on 16 vCPUs (AMD EPYC).", "r²SCAN single point with electric field gradients (8 atoms, 1,620 k-points, 800 eV cutoff): 1.9 min on 4 vCPUs (AMD EPYC).", "r²SCAN single point (8 atoms, 784 k-points): 48 s on 4 vCPUs (AMD EPYC).", "Together these used 20 vCPU-minutes."]}}